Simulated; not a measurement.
{"film": "amorphous InGaZnO₄ of low density (5.53 g/cm³)", "defect": "one added H", "method": "Plane-wave PAW DFT in VASP 6.6.1, with the potentials In_d, Ga_d_GW, Zn, O and H, at 450 eV, in a periodic amorphous cell of about 72 metal atoms, made self-consistent at the one k-point (¼, ¼, ¼). Each run begins with a rough one in PBEsol, which in a charged cell gives a BRMIX warning, as it starts from neutral atoms. Every run is a single point at a structure that r²SCAN relaxed in our DFT code, in a cell that a learned potential had quenched. A defect's structure is a minimum from a search about one site. It needn't be the lowest there, nor its charge the stable one. The cell has one defect for about 100 O, and a uniform background cancels any charge. Its O are matched to the perfect film's by the least movement, which also names any vacant site, and a distance from the defect is from the nearest of that site and its H. r²SCAN and LAK are meta-GGAs, and HSE06 is a screened hybrid. A quadrupole coupling, as NMR sees it, is C_Q = eQV_zz/h, where V_zz is the largest principal value in size of the electric field gradient at the nucleus, with the atoms at rest and no spin. η is that tensor's asymmetry, from 0 to 1, and near 1 the sign of C_Q means little. Q is 2.85783 for ²H, −25.58 for ¹⁷O, 772 for ¹¹⁵In, 107 for ⁷¹Ga and 122 for ⁶⁷Zn, in mb (Pyykkö, Mol. Phys. 116, 1328, 2018), the last good to 8%. The cores are frozen, so their polarisation is left out. The atoms described are any H, any hydroxyl's O, the nearest metal to any H on metal and, where electrons are trapped, the nearby metal or pair of metals whose spheres gain most s electrons in r²SCAN. Beside an H, those must also match the metals that hold the electrons in our DFT code. If that leaves no O or no metal, the most changed one is added, which is that within 4 Å whose 1s level the defect moves most, up or down. In, Ga and Zn count as bonded to O within 2.65, 2.35 and 2.5 Å, and to H within 2.45, 2.2 and 2.25, and H to O within 1.3.", "film's_making": "The film is modelled by 8 cubic, periodic and stoichiometric cells of 168 atoms, with no surface and no hydrogen of their own. A learned potential cooled each from a melt, at 10 K/ps from 1,900 to 700 K, in a swollen box that it then released, which left it less dense, with wider voids. r²SCAN relaxed the cells to zero pressure, though a cube keeps a shear stress of about 1 GPa, and aged them: it put a vacancy (neutral, and +2) or a proton at each O, or a hydride beside each metal atom, relaxed, undid that and relaxed again, and kept any form that was over 0.04 eV lower with no O–O or metal–metal bond. A wider search can still find lower ones. A sputtered or ALD film isn't made so, and its structure may differ.", "known_errors": "Against PySCF's r²SCAN with all electrons in 11 small molecules, the gradients at In, Ga and Zn were on average 10 to 12% too small with the usual potentials, and 2 to 4% with semicore ones, which free the next s and p shells. With either they were about 4% too small at O, and 3% too large at H. In four cells of amorphous InGaZnO₄, semicore potentials raised In's by 10%, Ga's by 9% and Zn's by 4%. No value here is corrected for that. In five defects' cells with the usual potentials, a cutoff of 600 eV or four k-points moved an element's in r²SCAN by under 1% on average. No larger cell was tried, and no second code has repeated a film.", "lab_check": "Against seven measured couplings of Zn, Ga and O in crystalline oxides and hydroxides, r²SCAN's median miss was 20%, which misses our bar of 15%, LAK's 20% and HSE06's 18%. r²SCAN's were 20 to 26% too small at three Ga, 43% at the one Zn, and up to 17% too large at three O. With semicore potentials, which we tried afterwards, its median miss was 18%. We found none at In or H, or in a film.", "series": "Quadrupole couplings: added H atoms in amorphous InGaZnO₄ of low density (5.53 g/cm³)", "cell": {"name": "cell 8, site 88", "atoms_with_no_defect": "In24 Ga24 Zn24 O96", "side_Å": 13.19, "film's_density_g/cm³": 5.53}, "charge": "−1", "hydrogen_is": "a hydroxyl", "atoms_within_4_Å_of_the_defect_or_described_below,_by_their_numbers_in_this_cell,_xyz_in_Å": "H 168: 0.00 0.00 0.00; O 122: 0.47 0.73 -0.45; O 140: 0.03 -1.45 1.20; Zn 65: 0.49 0.05 2.27; O 77: -1.72 1.39 1.01; In 9: -1.05 2.18 -0.77; In 18: 1.59 -0.18 -2.06; In 5: 1.95 -2.19 0.72; O 125: 1.30 -2.28 -1.52; O 89: -0.37 -0.09 -3.13; O 157: 3.06 -0.60 -0.47; O 88: -2.64 1.06 -1.62; O 120: 2.39 -0.57 2.34; O 155: -2.01 -1.95 -1.95; Ga 44: -0.35 -2.69 -2.18; Ga 38: -2.15 -0.30 -2.75; O 114: 0.29 1.73 3.04; Zn 58: -1.35 -2.43 2.19; In 8: 3.50 0.88 1.01; O 145: 1.76 1.72 -2.82; In 10: -3.31 0.34 1.76; Zn 50: -1.28 2.59 2.42; In 11: 2.12 2.72 2.64", "about_this_form": ["Its H is bonded as at charge +1, and metals nearby trap the two further electrons. Except in Ga-rich films with no In, such forms nearly always lie over their site's form at +1 in HSE06, even with the Fermi level at the conduction edge.", "The film doesn't go back once this defect is undone, so its changes include a lasting rearrangement."], "nuclei": [{"nucleus": "²H of atom 168", "is": "a hydroxyl's H", "neighbours_(and_how_many_O_each_metal_has)": "nearest O at 0.982 and 1.89 Å; its O has In at 2.13 Å (5 O), In at 2.16 Å (6 O)", "C_Q_MHz": {"r²SCAN": 0.241, "LAK": 0.24, "HSE06": 0.243}, "η": {"r²SCAN": 0.03, "LAK": 0.03, "HSE06": 0.03}}, {"nucleus": "¹⁷O of atom 122", "is": "a hydroxyl's O", "neighbours_(and_how_many_O_each_metal_has)": "In at 2.13 Å (5 O), In at 2.16 Å (6 O); H at 0.982 Å", "from_the_defect_Å": 0.98, "in_the_perfect_film": "Zn at 2.01 Å (4 O), In at 2.07 Å (4 O), In at 2.11 Å (5 O)", "moved_from_there_Å": 2.85, "in_the_perfect_film_in_r²SCAN": {"C_Q_MHz": 5.09, "η": 0.09}, "C_Q_MHz": {"r²SCAN": -5.49, "LAK": -5.79, "HSE06": -5.47}, "η": {"r²SCAN": 0.8, "LAK": 0.67, "HSE06": 0.85}}, {"nucleus": "¹¹⁵In of atom 8", "is": "a metal with a share of the trapped electrons", "neighbours": "O at 2.13, 2.18, 2.24 and 2.26 Å; nearest metal In at 2.81 Å", "from_the_defect_Å": 3.74, "in_the_perfect_film": "O at 2.10, 2.11, 2.12, 2.13 and 2.22 Å; nearest metal In at 3.27 Å", "moved_from_there_Å": 0.15, "s_electrons_gained_in_r²SCAN": 0.11, "in_the_perfect_film_in_r²SCAN": {"C_Q_MHz": -149, "η": 0.56}, "C_Q_MHz": {"r²SCAN": 192, "LAK": -199, "HSE06": 204}, "η": {"r²SCAN": 0.97, "LAK": 0.92, "HSE06": 1.0}}, {"nucleus": "¹¹⁵In of atom 11", "is": "a metal with a share of the trapped electrons", "neighbours": "O at 2.08, 2.09 and 2.13 Å; nearest metal In at 2.81 Å", "from_the_defect_Å": 4.34, "in_the_perfect_film": "O at 2.02, 2.04, 2.07 and 2.07 Å; nearest metal Zn at 3.15 Å", "moved_from_there_Å": 0.38, "s_electrons_gained_in_r²SCAN": 0.1, "in_the_perfect_film_in_r²SCAN": {"C_Q_MHz": 139, "η": 0.45}, "C_Q_MHz": {"r²SCAN": -215, "LAK": -227, "HSE06": -233}, "η": {"r²SCAN": 0.38, "LAK": 0.38, "HSE06": 0.39}}], "other_atoms_within_4_Å": {"columns": "the atom (and its neighbours), its distance from the defect in Å, C_Q in MHz in the perfect film in r²SCAN, the same here in r²SCAN, LAK and HSE06, and η here in r²SCAN", "rows": ["O 140 (InZn2) 1.88 4.40 3.51 3.23 3.65 0.63", "Zn 65 (3 O) 2.33 45.7 47.2 47.8 48.2 0.80", "O 77 (In2Zn) 2.43 -3.81 -4.70 -4.46 -4.90 0.90", "In 9 (5 O) 2.54 471 211 209 222 0.79", "In 18 (6 O, was 5 O) 2.61 -196 208 205 217 0.20", "In 5 (6 O) 3.02 -188 142 140 150 0.84", "O 125 (In3Ga) 3.03 -2.58 -2.88 -2.83 -2.91 0.29", "O 89 (In2Ga) 3.16 4.36 4.27 3.94 4.46 0.19", "O 157 (In3Zn) 3.16 -1.03 1.92 1.85 1.98 0.44", "O 88 (InGa2) 3.27 5.53 5.77 5.34 6.00 0.35", "O 120 (In3Zn) 3.40 2.62 -2.43 -2.24 -2.66 0.54", "O 155 (Ga2Zn) 3.41 5.34 5.24 4.79 5.49 0.35", "Ga 44 (4 O) 3.48 -23.4 -23.1 -23.2 -24.3 0.65", "Ga 38 (4 O) 3.50 -12.1 -9.6 -9.5 -10.0 0.50", "O 114 (InZn2) 3.51 3.36 3.88 3.66 4.00 0.45", "Zn 58 (4 O) 3.54 19.6 20.4 20.8 20.8 0.50", "O 145 (In3) 3.74 4.49 4.60 4.22 4.89 0.31", "In 10 (5 O) 3.77 307 321 316 340 0.16", "Zn 50 (4 O) 3.77 35.5 42.4 42.9 42.7 0.29"]}, "run_times": ["r²SCAN ground state, with core levels and field gradients, in VASP, 2 runs (168 to 169 atoms): 530 to 925 s each on 16 vCPUs (AMD EPYC, Intel Xeon).", "LAK ground state, with core levels and field gradients, in VASP (169 atoms): 896 s on 16 vCPUs (AMD EPYC).", "HSE06 ground state, with core levels and field gradients, in VASP (169 atoms): 4,785 s on 16 vCPUs (AMD EPYC)."]}